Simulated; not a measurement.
{"formula": "YIn3S6", "space_group": "P2_1/m", "property": "point defect", "of": {"defect": "S on In's site", "site": ["In", "2e", 0.5962, 0.25, 0.1692]}, "method": {"name": "r²SCAN supercell at one k-point, searched from several starting structures in PBEsol, corrected for its size, and set against HSE06's band edges", "program": "VASP 6.6.1, with our DFT code for the band edges and the permittivity, and pydefect 0.10.1 for the correction"}, "notes": ["Only the nearest neighbours are listed, so longer bonds may be left out.", "The remaining notes are on the crystal's structure and ground state.", "The gap in r²SCAN is typically 20 to 30% too narrow, by our tests."], "caution": "Some of these results are doubtful; see the notes after them.", "values": {"host_band_gap_eV": 1.98, "stable_charges": [3, 1, -1], "transition_levels": [{"charges": "+3/+1", "above_valence_band_eV": 0.52, "below_conduction_band_eV": 1.45}, {"charges": "+1/-1", "above_valence_band_eV": 0.8, "below_conduction_band_eV": 1.17}], "formation_energy_with_fermi_level_at_valence_band_top_eV": {"+3": -0.48, "+2": 0.36, "+1": 0.57, "0": 1.55, "-1": 2.17}, "formation_energy_with_fermi_level_in_mid_gap_eV": 1.18, "growth_for_these_energies": {"favours_the_defect": "most", "chemical_potentials_from_elements_at_0_K_eV": {"S": 0.0, "In": -1.92}, "in_equilibrium_with": ["the phases into which the crystal would decompose, in its place", "elemental S", "solid In₂S₃ from the Materials Project"]}, "opposite_growth": {"chemical_potentials_from_elements_at_0_K_eV": {"S": -1.03, "In": -0.38}, "in_equilibrium_with": ["the phases into which the crystal would decompose, in its place", "solid In₂S₃ from the Materials Project", "solid InS from the Materials Project"], "adds_to_formation_energy_eV": 2.57}, "capture_of_a_carrier": {"charge_before": 1, "captures": "electron", "zero_phonon_line_eV": 1.0, "relaxation_energy_eV": 0.93, "mean_phonon_energy_meV": 15, "huang_rhys_factor": 60.8, "classical_barrier_to_nonradiative_capture_eV": 0.0, "emission_peak_if_radiative_eV": null, "emission_width_at_300_K_eV": null}}, "structure": {"cell": {"a": 10.85, "b": 3.852, "c": 11.221, "beta": 111.95}, "sites": [["Y", "2e", 0.2019, 0.25, 0.051], ["In", "2e", 0.334, 0.25, 0.4387], ["In", "2e", 0.5962, 0.25, 0.1692], ["In", "2e", 0.9824, 0.25, 0.7048], ["S", "2e", 0.1049, 0.25, 0.4515], ["S", "2e", 0.2396, 0.25, 0.7976], ["S", "2e", 0.5616, 0.25, 0.3961], ["S", "2e", 0.5895, 0.25, 0.9283], ["S", "2e", 0.7606, 0.25, 0.7449], ["S", "2e", 0.9631, 0.25, 0.101]], "relaxed_in": "r²SCAN", "starting_structure": "a calculated one from the Alexandria database"}, "ground_state": {"method": "r²SCAN", "program": "our DFT code", "energy_above_hull_meV_per_atom": 34, "magnetic_order": "none"}, "notes_on_the_results": {"notes": ["Charges from +3 to −1 were calculated, in a supercell of 60 atoms whose images lie 10.8 Å apart. There, at one mean-value k-point, away from Γ, VASP relaxed 23 defect structures with PBEsol, and then, with r²SCAN, the best at each charge that the defect held. A relaxation stops, often at its first step in the second functional, once it is predicted to gain under 4 meV more in the first or 8 meV in the second, and that gain is counted. One that runs out of steps may have up to 50 meV left. The size correction (after Kumagai and Oba) uses a static permittivity of 17 to 22 by axis. Of three sites it is on the one that is lowest at a charge of +3, by 0.54 and 0.89 eV in PBEsol. Its other charges were started only there, and on another site its levels may differ.", "Aligned by the mean electrostatic potential, HSE06's valence-band top lies 0.37 eV below r²SCAN's, and its conduction-band bottom 0.04 eV above r²SCAN's, whose gap is 1.57 eV with the supercell's settings. Unless it is said below, a deep level stays put while those edges move, so its depth changes by that edge's shift.", "The level (+3/+1) takes more than one electron at once (negative U), and there the charge +2 lies 0.31 eV higher. The level (+1/−1) takes more than one electron at once (negative U), and there the charge 0 lies 0.18 eV higher.", "At a charge of +3, it has 3 S at 2.09 to 2.22 Å, where In had 6 S at 2.55 to 2.71 Å (of which 3 S are now 3.14 to 3.44 Å away), and lies 0.8 Å off the site, and two S have formed a bond of 2.10 Å. At a charge of +1, it has 3 S at 2.11 to 2.14 Å, where In had 6 S at 2.55 to 2.71 Å (of which 3 S are now 3.07 to 3.37 Å away), and lies 0.6 Å off the site. At a charge of −1, it has 2 S at 2.08 Å, where In had 6 S at 2.55 to 2.71 Å (of which 4 S are now 2.95 to 3.79 Å away), and lies 1.3 Å off the site.", "These energies put the crystal 34 meV per atom above its competing phases of other formulas, so it is taken as level with them, which narrows the chemical potentials' range or fixes them.", "At a charge of +1 the defect can capture an electron from the conduction-band bottom, which frees 1.00 eV. The atoms then move, by 5.0 amu^½ Å in mass-weighted distance, and give 0.93 eV to phonons, so the emission peaks at 0.07 eV. Of that relaxation, 0.11 eV is the correction for the cell's size, mostly for the ions' polarisation beyond it. The motion and its forces are only those within the cell. By the forces that set off that motion, the phonons' mean energy is 15 meV, and so the Huang–Rhys factor is 61. That makes the band 0.28 eV wide at half its height in the cold, and 0.52 eV at 300 K. The two states' parabolas cross 0.00 eV up, which is the classical barrier to capture without light. Any error in HSE06's gap passes into these energies. This capture is at the level (+1/0), 0.98 eV above the valence-band top and 1.00 eV below the conduction-band bottom. That isn't among the levels above, since the state at a charge of 0 misses being stable by 0.18 eV where it comes nearest. In that state, with one unpaired electron and 72% of the atoms' spin on two S, it has 3 S at 2.04 to 2.70 Å, where In had 6 S at 2.55 to 2.71 Å (of which 3 S are now 3.00 to 3.37 Å away), and lies 0.7 Å off the site. Stiff modes rule the phonons' mean energy, so the Huang–Rhys factor is a lower bound. By these energies so much of what the capture frees goes to phonons that it would hardly give light, so its peak and width are only for information. In our tests in GaN, this method's emission peaks were 0.15 to 0.9 eV too low.", "With the Fermi level less than 0.16 eV above the valence-band top its energy is below zero, so it would form until it had pushed the Fermi level back."], "on_the_method": {"known_error": "This sort of defect wasn't checked systematically, but donors' levels deeper than 0.1 eV were 0.4 eV from measured ones on average, and anion vacancies' 0.6 eV; formation energies were 0.5 eV off for Schottky and Frenkel pairs, nearly all in halides, and a like calculation of neutral oxygen vacancies was 0.8 eV off."}}, "run_times": {"this_property": ["Our DFT code, r²SCAN single point (20 atoms, 24 k-points): 14 s on 4 vCPUs (Intel Xeon 6975P-C).", "Our DFT code, HSE06 single point with band energies (20 atoms, 30 k-points, bands at 3 k-points): 3.9 min on 16 vCPUs (AMD EPYC).", "Our DFT code, r²SCAN single point with band energies (20 atoms, 48 k-points, bands at 4 k-points): 21 s on 4 vCPUs (Intel Xeon).", "Our DFT code, r²SCAN DFPT Γ-point phonons, permittivity and Born charges with their ground state (20 atoms, 40 k-points, further k-points of its own for the field's response): 5.2 min on 4 vCPUs (AMD EPYC).", "pydefect, finite-size charge corrections, 30 runs: 2 to 3 s each on 4 vCPUs (Intel Xeon), summing to 61 s.", "Its runs, timed or not, include those on the perfect crystal, and any on an element, but not those behind its hull of competing phases."]}}